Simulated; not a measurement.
{"formula": "Co4Sb3As", "space_group": "Pmm2", "property": "magnetic moments under pressure", "method": {"name": "r²SCAN, from cells of slightly less and more volume with the shape and atoms relaxed, at 0 K", "program": "dft", "known_error": "In our tests of r²SCAN on three strongly magnetic metals, the net moment's fall with pressure was within 12% of the measured one in two of them, but three times too small in YFe₂, and in 29 crystals whose d ln m/d ln V was 1 or more, another meta-GGA found no magnetic order in half, and typically differed by a factor of two in the rest."}, "notes": ["The values leave out spin–orbit coupling.", "The remaining notes are on the crystal's structure and ground state.", "r²SCAN puts the magnetic metals Cr, Fe and Co too low in energy beside many of their compounds, so one that has been made can seem unstable, most of all where that element is among its competing phases.", "r²SCAN can give a metal moments that are too large, or that the real one lacks, and can choose the wrong order."], "caution": "Some of these results are doubtful; see the notes after them.", "values": {"log_moment_slope_with_log_volume": 5.85, "hydrostatic_bulk_modulus_GPa": 124}, "structure": {"cell": {"a": 3.805, "b": 5.131, "c": 6.545}, "sites": [["Co", "2g", 0, 0.2599, 0], ["Co", "2h", 0.5, 0.2546, 0.477], ["Sb", "1a", 0, 0, 0.3252], ["Sb", "1b", 0, 0.5, 0.6538], ["Sb", "1c", 0.5, 0, 0.8219], ["As", "1d", 0.5, 0.5, 0.1589]], "relaxed_in": "r²SCAN", "starting_structure": "a calculated one from the Open Quantum Materials Database"}, "ground_state": {"method": "r²SCAN", "program": "dft", "energy_above_hull_meV_per_atom": 93, "magnetic_order": "antiferromagnetic"}, "notes_on_the_results": {"notes": ["With 2% less and more volume (steps of 0.02 in ln V), and the shape and atoms relaxed, in the same magnetic order, the pressure changes by +2.60 and −2.34 GPa, which is a bulk modulus of 124 GPa. Each 1% of volume changes a by 0.37%, b by 0.29% and c by 0.34%.", "The integral of the spin density's size, which is 0.34 μB per atom, changes by −12.32% when squeezed and by +11.08% when stretched, so d ln m/d ln V is 5.85.", "Its elastic constants didn't settle whether the structure is mechanically stable, and these results are for it with its symmetry kept."]}, "run_times": {"this_property": ["r²SCAN relaxation in a fixed cell, 6 runs (16 atoms, 360 k-points, spin-polarised): from 32 s (2 steps) to 4.1 min (4 steps) on 16 vCPUs, summing to 13 min."]}}